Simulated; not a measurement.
{"material": "amorphous SiO₂/largely crystalline HfO₂ with an oxide layer of 75% Nb and 25% Mo", "family": "dipole layers between amorphous silica and largely crystalline hafnia", "design": {"dopant": "Mo", "codopant": "Nb", "share": 75}, "added_cations_1e14_per_cm2": {"Mo": 1.81, "Nb": 5.44}, "method": "Learned potentials made this structure. NEP89 quenched the two films, and PET-MAD relaxed them, and then, with every mass set to 25 u, melted the middle of the stack at 5000 K, held it at 3200 K for 4.5 ps, cooled it to 1400 K in 9 ps and then to 100 K, and relaxed it. r²SCAN at 500 eV (PAW, Γ point, dipole correction) then relaxed it for up to 12 steps, towards 0.12 eV/Å. Atoms tagged 0 stayed where the potentials put them, and those tagged 2 moved as one body. The undoped stacks' and crystalline oxides' values were calculated beforehand in the DFT code, with the same PAW files. A threshold shift is the vacuum step of a blank, which is the same stack with a layer of HfO₂, less this stack's.", "check_against_measurements": "This method missed its check: for six elements, differences between mean shifts were 0.32 V off, where 0.25 was allowed and predicting no change gives 0.44. That supports a large change's direction, and not its size. The other quantities are unchecked. No measured shift was compared for Mo. No measured shift was compared for Nb.", "limits": "There is no silicon channel, gate metal or fixed charge, and the layer was put at the interface by hand. The potentials have no explicit long-range electrostatics. PET-MAD's energies favour large dipoles more than r²SCAN's do, so it probably exaggerates differences between layers. The slab's free faces can set its gap. The melt's height is fixed by an assumed volume for each oxide, which the added thickness mostly repeats.", "note": "This is one small glass. Its step scatters from glass to glass by 0.6 to 1.2 V, depending on the layer, so only the mean of many is a prediction. A state's shares are as the DFT code divides it among the atoms, and another division would give other shares.", "zero_of_the_shifts": "The blank only adds HfO₂ to HfO₂, which should shift nothing, yet its vacuum step lies 0.26 ± 0.05 V from that of the stack with no layer, for an unknown cause. So the zero of these shifts is unsure by about that much, and those from the blank were mostly more negative than the measured ones. This layer's mean shift is negative from the blank and positive from the stack with no layer, so the calculation doesn't show which way it moves a threshold.", "threshold_shift_of_all_cells_V": {"mean": -0.178, "standard_error": 0.065, "cells": 124, "mean_from_the_stack_with_no_layer": 0.084}, "r2SCAN": {"vacuum_step_hafnia_less_silica_eV": -1.328, "slab_gap_eV": 2.706, "highest_filled_state_shares": {"O": 0.95, "Si": 0.0, "Hf": 0.04, "Nb": 0.01, "Mo": 0.0}, "lowest_empty_state_shares": {"O": 0.38, "Si": 0.0, "Hf": 0.02, "Nb": 0.04, "Mo": 0.56}, "threshold_shift_V": 0.099, "largest_force_left_eV_per_angstrom": 0.078, "dopants": {"Mo": {"effective_coordination_number": 3.99, "oxygen_bond_angstrom": 1.806, "share_of_its_oxygens_on_Si": 0.1, "share_of_its_oxygens_on_Hf": 0.5}, "Nb": {"effective_coordination_number": 4.86, "oxygen_bond_angstrom": 1.941, "share_of_its_oxygens_on_Si": 0.17, "share_of_its_oxygens_on_Hf": 0.66}}, "Si_O_Si_bridges": 45, "oxygens_on_one_Si": 6, "O_O_bonds": 0}, "structure_from_the_learned_potentials": {"cell_angstrom": [10.5, 10.5, 30.0], "elements": "O Si O O Si Si O O O O O Si O Si O Si O O Si O O O O Si Si O Si O Si O Si O O O Si Si O O Si O O O Si O Si O Si Si Si O O O Si Si O O O Si O O O O O O O Si O O O O O O O O O Hf Hf O O O O O O O O Hf O O O O O O O Hf O O O O O O Hf Hf O O O O Hf O Hf Hf O O O Hf Hf O O O O Hf O O O Hf O Hf O O O Hf Hf Hf O Hf O Hf O Hf Hf Hf Hf O O Hf O Nb O O O O O Nb O Mo O Mo O O O O Nb O O O Nb O Nb O O O Nb O O", "tags": "10000011001001100010110110111100101010111001000100110000111000100000101021221112222212211222121221111221111112211112122111212222222222111122111111111111111111111111111111111", "positions_angstrom": [[8.442, 9.333, 9.628], [5.124, 1.172, 6.236], [5.323, 3.706, 8.574], [8.865, 1.651, 5.939], [7.66, 2.62, 6.458], [10.136, 1.412, 6.909], [5.571, 0.856, 12.98], [3.285, 10.479, 10.784], [8.237, 4.099, 6.205], [4.528, 6.225, 8.58], [9.84, 9.062, 12.018], [8.641, 9.618, 8.066], [7.549, 8.554, 5.214], [2.843, 9.835, 12.231], [2.323, 3.105, 12.16], [0.167, 6.698, 8.6], [8.772, 8.165, 7.364], [3.753, 8.69, 9.041], [2.656, 9.874, 9.403], [9.89, 0.076, 7.787], [9.3, 2.386, 10.414], [5.554, 4.974, 21.149], [0.75, 8.021, 7.804], [8.763, 8.167, 12.895], [0.534, 8.556, 11.009], [2.434, 0.303, 8.099], [7.307, 8.642, 10.567], [7.849, 7.578, 11.652], [2.053, 3.477, 10.615], [3.271, 4.27, 9.942], [5.025, 7.752, 8.624], [9.002, 6.321, 5.395], [6.112, 1.783, 10.321], [10.246, 2.674, 7.937], [1.568, 2.046, 13.174], [6.013, 2.256, 8.771], [2.218, 0.56, 13.109], [3.163, 4.462, 7.176], [0.069, 2.817, 9.523], [1.652, 2.718, 14.649], [6.653, 9.886, 11.375], [3.552, 1.296, 5.855], [1.809, 5.321, 6.874], [1.836, 8.553, 12.012], [9.44, 5.14, 6.424], [1.423, 5.681, 8.427], [2.34, 0.419, 6.49], [9.188, 2.525, 12.043], [8.935, 7.883, 5.755], [7.305, 10.165, 7.341], [1.111, 9.538, 9.849], [7.877, 1.643, 12.322], [4.047, 4.688, 8.568], [1.264, 8.144, 6.254], [5.156, 1.198, 7.874], [0.493, 4.634, 6.154], [6.214, 7.888, 9.682], [6.526, 0.999, 11.697], [1.531, 2.106, 9.832], [9.471, 5.82, 7.901], [0.996, 1.225, 6.084], [10.416, 8.448, 5.351], [9.617, 7.092, 13.758], [2.024, 6.709, 6.008], [6.22, 2.295, 5.746], [6.49, 9.203, 6.293], [7.465, 2.416, 8.062], [5.609, 8.139, 7.148], [0.035, 7.217, 10.154], [2.268, 9.375, 5.967], [0.585, 4.196, 10.301], [5.518, 10.246, 5.558], [4.391, 4.962, 24.736], [8.597, 3.722, 15.331], [6.875, 10.211, 22.968], [8.35, 3.211, 24.355], [9.391, 6.666, 20.636], [5.588, 8.498, 21.118], [0.315, 4.856, 21.086], [1.625, 3.208, 22.97], [4.393, 8.46, 24.733], [6.872, 3.212, 22.973], [9.598, 3.22, 22.768], [4.393, 1.461, 24.733], [0.442, 8.304, 17.572], [5.76, 4.962, 23.263], [4.351, 10.213, 22.776], [3.771, 8.902, 17.016], [9.003, 1.356, 16.886], [1.626, 6.708, 22.972], [1.951, 1.456, 24.783], [9.645, 1.463, 24.722], [0.396, 10.378, 19.073], [0.512, 4.958, 23.255], [7.596, 8.92, 13.828], [7.205, 8.462, 24.784], [1.95, 4.956, 24.785], [0.125, 1.438, 21.221], [2.786, 10.268, 19.36], [6.35, 1.375, 17.628], [1.857, 1.483, 18.48], [0.515, 8.457, 23.252], [4.347, 6.713, 22.777], [5.375, 3.52, 19.126], [5.217, 1.455, 21.12], [5.492, 9.946, 19.043], [6.86, 7.051, 15.887], [0.365, 3.102, 19.11], [6.941, 8.406, 19.214], [0.516, 1.457, 23.252], [7.206, 1.46, 24.783], [9.832, 9.023, 15.569], [1.935, 7.437, 15.5], [9.51, 10.258, 20.582], [1.45, 4.924, 19.069], [1.951, 8.459, 24.783], [3.602, 1.212, 17.383], [6.874, 6.711, 22.973], [1.628, 10.209, 22.966], [3.706, 6.928, 16.57], [2.874, 2.313, 20.062], [7.981, 3.498, 18.412], [9.644, 4.964, 24.729], [9.632, 3.183, 20.684], [9.646, 8.46, 24.724], [8.351, 6.709, 24.356], [4.346, 3.216, 22.778], [9.598, 6.712, 22.767], [7.204, 4.961, 24.786], [3.096, 3.207, 24.362], [8.352, 10.21, 24.353], [5.763, 1.46, 23.261], [9.601, 10.212, 22.767], [3.098, 10.207, 24.359], [3.043, 8.279, 20.808], [6.797, 5.041, 19.398], [3.086, 4.895, 20.367], [4.153, 6.634, 20.583], [3.097, 6.707, 24.362], [5.764, 8.462, 23.261], [4.294, 10.054, 20.683], [8.806, 6.358, 16.099], [8.312, 1.578, 20.122], [1.576, 8.492, 19.367], [0.843, 5.552, 17.133], [5.714, 9.552, 13.884], [5.633, 6.748, 19.277], [8.266, 4.82, 20.76], [0.01, 1.906, 12.729], [8.341, 8.525, 20.73], [0.973, 0.631, 16.774], [0.139, 7.161, 15.793], [0.303, 5.238, 14.778], [8.859, 5.006, 14.281], [7.272, 5.792, 14.141], [7.915, 1.712, 18.223], [9.018, 4.051, 12.642], [5.504, 0.034, 15.444], [0.499, 6.668, 19.486], [2.184, 3.44, 17.539], [4.808, 10.387, 17.227], [3.203, 5.152, 15.547], [2.931, 6.791, 18.53], [8.459, 10.089, 18.626], [1.707, 4.225, 15.858], [0.34, 8.627, 21.043], [10.066, 10.032, 17.122], [5.512, 6.008, 16.8], [4.118, 9.159, 12.951], [6.815, 8.534, 17.207], [4.374, 3.19, 20.618], [5.269, 7.928, 14.917], [8.101, 6.64, 19.025]]}, "structure_after_r2SCAN": {"cell_angstrom": [10.5, 10.5, 30.0], "elements": "O Si O O Si Si O O O O O Si O Si O Si O O Si O O O O Si Si O Si O Si O Si O O O Si Si O O Si O O O Si O Si O Si Si Si O O O Si Si O O O Si O O O O O O O Si O O O O O O O O O Hf Hf O O O O O O O O Hf O O O O O O O Hf O O O O O O Hf Hf O O O O Hf O Hf Hf O O O Hf Hf O O O O Hf O O O Hf O Hf O O O Hf Hf Hf O Hf O Hf O Hf Hf Hf Hf O O Hf O Nb O O O O O Nb O Mo O Mo O O O O Nb O O O Nb O Nb O O O Nb O O", "tags": "10000011001001100010110110111100101010111001000100110000111000100000101021221112222212211222121221111221111112211112122111212222222222111122111111111111111111111111111111111", "positions_angstrom": [[8.423, 9.371, 9.63], [5.124, 1.172, 6.236], [5.323, 3.706, 8.574], [8.865, 1.651, 5.939], [7.66, 2.62, 6.458], [10.136, 1.412, 6.909], [5.53, 0.837, 12.922], [3.297, 10.477, 10.761], [8.237, 4.099, 6.205], [4.528, 6.225, 8.58], [9.865, 9.068, 11.976], [8.641, 9.618, 8.066], [7.549, 8.554, 5.214], [2.898, 9.769, 12.185], [2.356, 2.992, 12.109], [0.167, 6.698, 8.6], [8.772, 8.165, 7.364], [3.753, 8.69, 9.041], [2.66, 9.872, 9.389], [9.89, 0.076, 7.787], [9.376, 2.203, 10.381], [5.745, 4.857, 20.825], [0.75, 8.021, 7.804], [8.864, 8.052, 12.8], [0.563, 8.546, 10.985], [2.434, 0.303, 8.099], [7.334, 8.614, 10.558], [7.937, 7.505, 11.549], [2.075, 3.438, 10.589], [3.275, 4.278, 9.944], [5.025, 7.752, 8.624], [9.002, 6.321, 5.395], [6.138, 1.724, 10.302], [10.246, 2.674, 7.937], [1.627, 1.919, 13.123], [6.013, 2.256, 8.771], [2.308, 0.452, 13.123], [3.163, 4.462, 7.176], [0.107, 2.755, 9.511], [1.728, 2.606, 14.576], [6.711, 9.815, 11.488], [3.552, 1.296, 5.855], [1.809, 5.321, 6.874], [1.876, 8.502, 11.962], [9.44, 5.14, 6.424], [1.423, 5.681, 8.427], [2.34, 0.419, 6.49], [9.268, 2.362, 12.004], [8.935, 7.883, 5.755], [7.305, 10.165, 7.341], [1.115, 9.543, 9.835], [7.911, 1.554, 12.314], [4.047, 4.688, 8.568], [1.264, 8.144, 6.254], [5.156, 1.198, 7.874], [0.493, 4.634, 6.154], [6.195, 7.916, 9.698], [6.539, 0.975, 11.69], [1.594, 2.086, 9.759], [9.471, 5.82, 7.901], [0.996, 1.225, 6.084], [10.416, 8.448, 5.351], [9.79, 6.969, 13.54], [2.024, 6.709, 6.008], [6.22, 2.295, 5.746], [6.49, 9.203, 6.293], [7.465, 2.416, 8.062], [5.609, 8.139, 7.148], [0.043, 7.213, 10.147], [2.268, 9.375, 5.967], [0.59, 4.132, 10.301], [5.518, 10.246, 5.558], [4.59, 4.843, 24.395], [8.652, 3.566, 15.206], [7.074, 10.092, 22.627], [8.549, 3.092, 24.014], [9.637, 6.562, 20.315], [5.793, 8.371, 20.787], [0.505, 4.702, 20.717], [1.824, 3.089, 22.628], [4.592, 8.341, 24.392], [7.071, 3.093, 22.632], [9.796, 3.101, 22.427], [4.592, 1.342, 24.392], [0.577, 8.198, 17.26], [5.959, 4.843, 22.922], [4.549, 10.094, 22.435], [3.825, 8.888, 16.637], [9.084, 1.207, 16.569], [1.824, 6.589, 22.631], [2.15, 1.337, 24.442], [9.844, 1.344, 24.38], [0.641, 10.253, 18.745], [0.711, 4.84, 22.914], [7.669, 8.658, 13.804], [7.404, 8.343, 24.443], [2.149, 4.837, 24.444], [0.341, 1.337, 20.875], [3.096, 10.21, 18.922], [6.473, 1.299, 17.48], [2.031, 1.427, 18.164], [0.714, 8.338, 22.911], [4.546, 6.594, 22.436], [5.58, 3.434, 18.802], [5.412, 1.347, 20.765], [5.688, 9.741, 18.689], [7.071, 6.999, 15.52], [0.538, 2.953, 18.773], [7.173, 8.233, 18.882], [0.714, 1.338, 22.91], [7.405, 1.341, 24.442], [10.004, 8.948, 15.255], [2.054, 7.324, 15.131], [9.755, 10.144, 20.275], [1.646, 4.778, 18.81], [2.15, 8.34, 24.442], [3.711, 1.26, 16.971], [7.073, 6.592, 22.632], [1.827, 10.09, 22.625], [3.935, 6.883, 16.167], [3.05, 2.242, 19.748], [8.289, 3.3, 18.351], [9.842, 4.844, 24.388], [9.751, 3.048, 20.317], [9.844, 8.341, 24.383], [8.55, 6.59, 24.015], [4.544, 3.098, 22.437], [9.797, 6.593, 22.426], [7.402, 4.842, 24.445], [3.295, 3.088, 24.021], [8.55, 10.091, 24.012], [5.961, 1.342, 22.92], [9.8, 10.093, 22.426], [3.296, 10.088, 24.018], [3.257, 8.225, 20.482], [7.051, 4.899, 19.143], [3.298, 4.82, 20.046], [4.368, 6.563, 20.22], [3.296, 6.588, 24.021], [5.962, 8.343, 22.92], [4.519, 9.936, 20.344], [8.974, 6.209, 15.844], [8.472, 1.363, 19.923], [1.82, 8.376, 19.007], [1.039, 5.48, 16.882], [5.808, 9.477, 13.704], [5.886, 6.604, 18.954], [8.462, 4.741, 20.553], [0.073, 1.71, 12.691], [8.574, 8.404, 20.378], [1.117, 0.576, 16.454], [0.303, 7.077, 15.52], [0.43, 5.084, 14.556], [9.001, 4.841, 14.175], [7.43, 5.643, 13.895], [8.084, 1.508, 17.993], [9.162, 3.9, 12.535], [5.722, -0.105, 15.309], [0.784, 6.577, 19.212], [2.425, 3.422, 17.314], [4.831, 10.354, 17.008], [3.392, 5.098, 15.222], [3.207, 6.807, 18.215], [8.68, 10.032, 18.33], [1.906, 4.19, 15.636], [0.573, 8.512, 20.717], [10.239, 9.958, 16.801], [5.701, 5.983, 16.445], [4.198, 9.064, 12.818], [7.213, 8.37, 16.914], [4.573, 3.096, 20.286], [5.312, 7.852, 14.712], [8.362, 6.47, 18.725]]}, "run_times": ["melt and quench of 2 cells with the learned potential PET-MAD, 64 runs (173 atoms): 2,499 to 8,274 s each on 4 vCPUs (AMD EPYC, Intel Xeon).", "r²SCAN relaxation, 127 runs (173 atoms): 129 to 1,338 s each on 16 vCPUs (AMD EPYC, Intel Xeon).", "HSE06 single point, 4 runs (173 atoms): 445 to 1,099 s each on 16 vCPUs (AMD EPYC, Intel Xeon)."]}